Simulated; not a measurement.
{"formula": "CuPdO3", "space_group": "Cmmm", "property": "Bader charges", "method": {"name": "r²SCAN+U (U = 3 eV on Cu), with Bader's analysis of the density", "program": "our DFT code", "known_error": "In our tests on over 100 crystals, our DFT code's and VASP's mean charges of an element differed by 0.01 e in the median, and by about 0.3 e at most, in perchlorates, where our DFT code's match a calculation with all the electrons."}, "notes": ["Sites are numbered by element in the order of the structure's list, and are given only where an element's atoms differ by 0.05 e or more.", "A Bader charge is not an oxidation state: in a salt it's usually smaller, and in an alloy it also counts how the atoms share the space.", "Our own script averages the atoms' charges, and gives any maximum of the density on a bond between two like atoms of a non-metal or metalloid to those atoms.", "The remaining notes are on the crystal's structure and ground state.", "In our tests on ten oxides and oxychlorides of divalent Cu, the gap in r²SCAN with a U missed measured ones by 0.4 eV on average, and was from 1.0 too narrow to 0.4 too wide.", "r²SCAN+U can choose the wrong magnetic order, or give one to a crystal that really has none.", "Where Cu is beyond divalent, the gap and the moments can be false: r²SCAN with a U gave both to LaCuO₃, whose films are paramagnetic metals (Wang et al., arXiv:2504.07369, 2025)."], "structure": {"cell": {"a": 7.06, "b": 9.819, "c": 3.058}, "sites": [["Cu", "2a", 0, 0, 0], ["Cu", "2b", 0.5, 0, 0], ["Pd", "4f", 0.25, 0.25, 0.5], ["O", "4j", 0, 0.143, 0.5], ["O", "8p", 0.1962, 0.3723, 0]], "relaxed_in": "r²SCAN+U (U = 3 eV on Cu)", "starting_structure": "a calculated one from the Alexandria database"}, "values": {"mean_charges_e": {"Cu": 1.21, "Pd": 1.51, "O": -0.91}, "charges_of_unlike_sites_e": {"Cu1": 1.26, "Cu2": 1.16}, "mean_basin_volumes_Å3": {"Cu": 10.1, "Pd": 11.3, "O": 10.5}}, "ground_state": {"method": "r²SCAN+U", "program": "our DFT code", "energy_above_hull_meV_per_atom": 0, "magnetic_order": "antiferromagnetic"}, "run_times": {"this_property": ["Our DFT code, r²SCAN+U single point with Bader charges (20 atoms, 8×8×8 k-mesh, spin-polarised): 57 s on 16 vCPUs (AMD EPYC)."]}}